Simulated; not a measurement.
{"formula": "LaMnS3", "space_group": "Pnma", "property": "electronic permittivity and Born charges", "method": {"name": "HSE06 perturbation theory, with the ions held, on the structure from r²SCAN, in its magnetic order", "program": "dft", "known_error": "In our tests of HSE06 on 15 magnetic insulators, beside four in which it gave no value or didn't finish, the electronic permittivity was typically 6% from the measured one, and no crystal's mean error was much over 10%, except in two compounds of Eu, whose values were 20 and 51% too high."}, "notes": ["HSE06, or a U, can also open a gap in a crystal that is really a metal, and an insulator's response then doesn't apply to it.", "The indices and the reflectance, at normal incidence, hold well below the gap and above the vibrations, and the polarisability is by Clausius and Mossotti's relation. A single permittivity is a mean over directions, and the single index and the reflectance follow from the mean electronic permittivity. The principal indices are listed lowest first, and the birefringence is their spread.", "Tensors have x along a and y in the plane of a and b, and a Born tensor is that of the atom at its site's listed position, with a row for each direction of the field. An element's sites are numbered in the structure's order.", "The structure's stability wasn't tested in HSE06.", "The remaining notes are on the crystal's structure and ground state.", "r²SCAN can give a metal moments that are too large, or that the real one lacks, and can choose the wrong order."], "caution": "Some of these results are doubtful; see the notes after them.", "structure": {"cell": {"a": 7.936, "b": 3.928, "c": 13.03}, "sites": [["La", "4c", 0.0804, 0.25, 0.1676], ["Mn", "4c", 0.3482, 0.25, 0.947], ["S", "4c", 0.2074, 0.25, 0.7897], ["S", "4c", 0.3387, 0.25, 0.5089], ["S", "4c", 0.4736, 0.25, 0.1077]], "relaxed_in": "r²SCAN", "starting_structure": "a calculated one from the Open Quantum Materials Database"}, "values": {"electronic_permittivity": 12.5, "refractive_index": 3.54, "principal_refractive_indices": [3.418, 3.516, 3.687], "birefringence": 0.269, "reflectance_below_the_gap": 0.313, "electronic_polarisability_Å3_per_formula_unit": 19.2, "electronic_permittivity_tensor": [[12.4, 0, 0], [0, 11.7, 0], [0, 0, 13.6]], "born_charges_e": [{"site": "La", "mean": 4.55, "tensor": [[4.28, 0, -0.6], [0, 3.88, 0], [0.65, 0, 5.49]]}, {"site": "Mn", "mean": 2.73, "tensor": [[2.46, 0, -0.1], [0, 2.98, 0], [0.52, 0, 2.75]]}, {"site": "S1", "mean": -1.93, "tensor": [[-2.13, 0, 0.6], [0, -1.65, 0], [0.17, 0, -2.0]]}, {"site": "S2", "mean": -2.76, "tensor": [[-2.19, 0, -0.95], [0, -3.49, 0], [-0.8, 0, -2.59]]}, {"site": "S3", "mean": -2.6, "tensor": [[-2.41, 0, -0.34], [0, -1.72, 0], [-0.61, 0, -3.65]]}]}, "ground_state": {"method": "r²SCAN", "program": "dft", "energy_above_hull_meV_per_atom": 40, "magnetic_order": "antiferromagnetic"}, "notes_on_the_results": {"notes": ["Those differ slightly, which adds to the error of any difference between the runs, and can by itself fail a check.", "The field's first k-mesh was too coarse, so HSE06's response is from a finer one.", "The crystal has no gap in r²SCAN, and a separate run found one of 0.26 eV in HSE06.", "Where the gap without exact exchange is narrow or closed, as it is here, HSE06's electronic permittivity can be far off.", "The remaining notes are on the crystal's structure and ground state.", "Against the structure on which the magnetic orders were first compared, the lowest one's relaxation shifts atoms by up to 0.05 Å.", "The ground state's bands, in r²SCAN, touch or overlap only slightly, and that functional can close a real gap."]}, "run_times": {"this_property": ["HSE06 single point (20 atoms, 24 k-points, spin-polarised): 6.2 min on 16 vCPUs (Intel Xeon).", "HSE06 DFPT permittivity and Born charges with their ground state (20 atoms, 24 k-points, spin-polarised): 60 min on 32 vCPUs (Intel Xeon).", "PBEsol+U single point, 4 runs (20 atoms, spin-polarised): from 16 s (24 k-points) to 31 s (16 k-points, light settings) on 4 vCPUs, summing to 92 s.", "PBEsol+U single point (20 atoms, 240 k-points, spin-polarised): 23 s on 16 vCPUs (AMD EPYC).", "PBEsol+U search for the lowest filling of the orbitals, 2 runs (20 atoms, 6 k-points, spin-polarised, light settings): 17 to 20 s each on 4 vCPUs.", "PBEsol+U single point with band energies, 2 runs (20 atoms, 240 k-points, spin-polarised): 36 s (bands at 18 k-points) and 93 s (bands at 132 k-points) on 16 vCPUs.", "HSE06 DFPT permittivity and Born charges with their ground state (20 atoms, 135 k-points, further k-points of its own for the field's response, spin-polarised): 3.8 h on 32 vCPUs (Intel Xeon).", "Together these used 156 vCPU-hours."]}}